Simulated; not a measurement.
{"formula": "TaNb2O6", "space_group": "P4_2/mnm", "property": "optical response and colour of a metal", "method": {"name": "r²SCAN", "program": "dft", "known_error": "In our tests on 21 metals, its reflectance near 633 nm missed the measured one by 4 percentage points in the median, but by 19 to 28 in copper, TiN and AuAl₂, and in an earlier test by 38 in VN."}, "notes": ["The spectrum is that of independent particles, without local fields or spin–orbit coupling. The free electrons' damping isn't calculated, but taken as 0.1 eV. The transitions between bands are smeared by 0.1 eV, and their lifetimes, which would smooth peaks and dips, are left out.", "A reflectance is a flat surface's at normal incidence, and the colour is that of its mirror reflection in daylight. They and ε are means over polarisations. The film is free-standing and has that mean ε, and the sunlight is AM1.5G. The sphere is far smaller than the wavelength, and a value for a range is a mean over photon energy. The dip is the lowest clear local minimum from 390 to 750 nm, and its place is only rough.", "Correlation, which makes the electrons of a narrow d band heavier, is left out, so the real plasma energies are probably lower.", "The lowest plasmon is taken as the first energy at which ε₁ rises through zero with an ε₂ under 2, or under 5 if that zero is sharp. The strongest peak of energy loss can lie far higher."], "values": {"unscreened_plasma_energy_of_free_electrons_eV": 2.19, "least_unscreened_plasma_energy_over_polarisations_eV": 1.04, "polarisation_of_plasmon_and_onset": "across c", "lowest_plasmon_eV": 1.25, "interband_onset_eV": null, "width_of_clear_window_above_plasmon_eV": 0.36, "reflectance_percent": {"450 nm": 10, "550 nm": 29, "633 nm": 27, "650 nm": 26}, "permittivity_at_633_nm": {"ε1": 0.39, "ε2": 9.6}, "dip_in_reflectance": {"wavelength_nm": 440, "reflectance_percent": 9}, "interband_ε2": {"0.5 eV": 29, "0.75 eV": 7.6, "1 eV": 1.9, "1.25 eV": 2.4, "1.5 eV": 3.7, "2 eV": 8.6, "3 eV": 0.41, "5 eV": 5.1}, "colour_CIELAB": {"L*": 60, "a*": -13, "b*": 24, "C*": 27}, "sunlight_absorbed_by_an_opaque_piece_percent": 68, "daylight_through_a_10_nm_film_percent": 67, "width_of_hyperbolic_range_eV": 0.34, "absorption_of_a_small_sphere_in_water_um2_per_um3": {"400 to 700 nm": 11, "700 to 1350 nm": 13}, "mean_interband_ε2_from_800_to_2500_nm": 7.1}, "structure": {"cell": {"a": 4.923, "c": 8.823}, "sites": [["Ta", "2a", 0, 0, 0], ["Nb", "4e", 0, 0, 0.3492], ["O", "4f", 0.2798, 0.2798, 0], ["O", "8j", 0.2983, 0.2983, 0.3363]], "relaxed_in": "r²SCAN", "starting_structure": "a calculated one from the Alexandria database"}, "ground_state": {"method": "r²SCAN", "program": "dft", "energy_above_hull_meV_per_atom": 37, "magnetic_order": "none"}, "notes_on_the_results": {"notes": ["The free electrons' plasma energy is 2.19 eV (2.6 across c and 1.0 along c). The plasmon is given for light polarised across c, where the crystal conducts best. With the transitions between bands, the lowest plasmon lies at 1.25 eV, where that polarisation's ε₁ rises through zero and ε₂, with the free electrons' part, is 1.0. By axis, the lowest plasmons are: 1.25 eV across c and 2.70 eV (a zero at 0.14 eV is too damped) along c.", "Up to 8 eV, the mean ε₂ of the transitions between bands has local peaks of 31 at 0.5 eV, 12 at 1.8 eV, 5.0 at 4.0 eV and 7.6 at 5.8 eV. For light polarised across c, the ε₂ of the transitions between bands is already over 1 at 0.3 eV, the lowest energy that is looked at, so no onset is given. But it falls under 1 higher up. Counting only energies below 5 eV, it stays there longest from 2.71 eV, and that stretch ends at 4.08 eV. It stays under 1 from the plasmon up to 1.61 eV, which is a clear window of 0.36 eV.", "At 633 nm, by axis, ε is 3.1 + 1.2i across c and −5.0 + 26i along c. Depending on the polarisation, it reflects 9% across c and 62% along c, a contrast of 52 points by the unrounded values.", "Between 0.5 and 5 eV, a small sphere of it in water absorbs with its most prominent peak at 1.05 eV, where its cross-section for each volume is 52 μm² per μm³ and ε is −3.3 + 1.4i for the polarisation that absorbs most. The sphere's plasmon needs ε₁ near −3.5 and a small ε₂.", "From 2.27 eV to 2.61 eV the crystal is hyperbolic: ε₁ is negative for one polarisation and positive for another, and in both larger in size than ε₂. The loss matters least at 2.52 eV, where ε is 4.4 + 1.1i across c and −3.3 + 2.4i along c. Its lower end is set by the negative ε₁, and just beyond it ε is −7.9 + 8.0i along c. Its upper end is set by the negative ε₁, and just beyond it ε is −1.4 + 1.4i along c. The next widest such range is from 0.95 to 1.17 eV."]}, "run_times": {"this_property": ["r²SCAN single point with independent-particle optics (18 atoms, 294 k-points, 99 empty bands): 30 min on 4 vCPUs (Intel Xeon)."]}}